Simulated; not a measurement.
{"material": "YSe on SiGe(110)", "family": "metallic compounds on silicon and germanium", "design": {"semiconductor": "SiGe", "face": "(110)", "contact": "YSe"}, "name": "YSe on SiGe(110)", "semiconductor": "SiGe", "semiconductor_face": "(110)", "contact": "YSe", "contact_structure": "relaxed from COD 1538958", "contact_space_group": "Fm-3m", "spin": "none, so any magnetic order is left out", "terminating_element": null, "segregated_element": null, "method": "Periodic cells of alternating semiconductor and contact, each with two interfaces and its own orientation of the contact, which takes the strain. The learned potential PET-MAD chose each cell's endings and arrangement. Our DFT code then relaxed all but the semiconductor's middle in r²SCAN (PAW, 480 eV). A barrier joins r²SCAN's Fermi level to the bulk's HSE06 band edges through the electrostatic potential in that middle, with spin–orbit coupling in the valence edge. It and the interface energy are means of the cell's two interfaces. The interface energy is against the bulk semiconductor and the strained contact, whose strain energy is the learned potential's, at the chemical potentials given, which are in the middle of any range that is left free, and against the pure element for any added atoms. That with no reservoir has each cell at the potentials that favour it least, of those that the two crystals allow. A relaxation has settled once its forces are under 0.12 eV/Å and the next step promises under 0.03 eV, or once they are under 0.35 eV/Å and two steps have gained under 0.03 eV.", "check_against_measurements": {"summary": "This method failed its comparison with measurements on such contacts. Against published barriers of 12 compound contacts on Si and Ge, half of them sputtered nitrides and most with one reading, it was 0.30 eV off (root mean square). The difference between two contacts was 0.36 eV off, which is worse than the 0.26 eV of predicting none, and had the right sign in only 7 of 18 pairs that differ by 0.2 eV or more. Three of the nitrides, including the worst miss, had an amorphous layer at the interface, which the calculation lacks, but it fails without them too. SiGe and interface energies are unchecked. So these values are this method's, and aren't known to be a real contact's.", "properties": {}}, "notes": ["every interface is clean and at 0 K; the search lets the outer 3 to 4 Å of each crystal mix, which for a reactive metal can take up most or all of the contact, as that may be only 11 Å thick", "the search is short and can miss the lowest arrangement, and the barriers have no image lowering or band bending", "the k-mesh is shifted to leave out the zone's centre, so states at a band's very edge aren't sampled; a negative barrier means that the Fermi level lies in the band, and its size is rough", "VASP supplied the band edges' small steps from the k-mesh to the true extrema, and the spin–orbit shift", "SiGe is an ordered crystal, which stands for the alloy with equal parts"], "caution": "Some of these results are doubtful; see the notes after them.", "electron_barrier_eV": 0.81, "hole_barrier_eV": 0.22, "hse06_band_gap_eV": 1.03, "interface_energy_J_per_m2": 0.39, "interface_energy_with_no_reservoir_J_per_m2": 0.76, "values_are": "means over the cells", "cells_without_a_result": 0, "barrier_standard_error_eV": 0.2, "barrier_standard_error_is": "from these cells' scatter", "chemical_potentials_against_the_elements_eV": {"Si": 0.01, "Ge": 0.01, "Y": -2.03, "Se": -2.03}, "cells": [{"contact_face": "(100)", "contact_strains_percent": [2.1, -3.7], "area_angstrom2": 65.2, "formula": "Ge40Se20Si38Y20", "electron_barrier_eV": 1.01, "hole_barrier_eV": 0.02, "interface_energy_J_per_m2": 0.22, "k_mesh": [6, 2, 1], "largest_force_eV_per_angstrom": 0.049, "relaxation_settled": true, "thickest_mixed_layer_angstrom": 0.0, "contact_atoms": 40, "contact_atoms_over_3.6_angstrom_from_the_semiconductors": 28, "structure_from_the_learned_potential": {"lattice_angstrom": [[0.0, 5.545, 0.0], [-11.762, 0.0, 0.0], [3.925, -0.027, 41.604]], "species": ["Y", "Se", "Y", "Se", "Y", "Y", "Se", "Se", "Se", "Se", "Se", "Se", "Y", "Y", "Y", "Y", "Ge", "Ge", "Si", "Si", "Ge", "Ge", "Ge", "Ge", "Si", "Si", "Ge", "Si", "Si", "Si", "Si", "Ge", "Ge", "Ge", "Si", "Si", "Si", "Ge", "Ge", "Ge", "Si", "Si", "Si", "Ge", "Ge", "Ge", "Si", "Si", "Si", "Ge", "Ge", "Ge", "Si", "Si", "Si", "Ge", "Ge", "Ge", "Si", "Si", "Si", "Ge", "Ge", "Ge", "Si", "Si", "Si", "Ge", "Ge", "Ge", "Si", "Si", "Si", "Ge", "Ge", "Ge", "Ge", "Ge", "Ge", "Si", "Si", "Si", "Si", "Ge", "Si", "Ge", "Ge", "Si", "Ge", "Si", "Ge", "Si", "Ge", "Si", "Y", "Y", "Y", "Y", "Se", "Se", "Se", "Se", "Se", "Se", "Y", "Y", "Se", "Se", "Y", "Y", "Y", "Y", "Y", "Y", "Se", "Se", "Se", "Se"], "cartesian_positions_angstrom": [[-5.87, 3.466, -17.987], [-11.75, 0.742, -17.88], [-11.751, 3.512, -17.983], [-5.869, 0.693, -17.877], [-2.927, 0.72, -17.967], [-8.813, 0.718, -17.966], [-8.81, 3.491, -17.834], [-2.929, 3.493, -17.834], [-5.869, 3.333, -15.156], [-11.75, 3.648, -15.152], [-8.808, 0.716, -15.073], [-2.934, 0.72, -15.073], [-2.919, 3.49, -14.464], [-8.817, 3.486, -14.463], [-5.873, 0.456, -13.972], [0.008, 1.017, -13.889], [-7.73, 4.18, -11.881], [-4.013, 4.172, -11.882], [-1.82, 2.813, -11.871], [-9.926, 2.817, -11.871], [-5.876, 2.494, -11.844], [-11.755, 4.43, -11.801], [-9.785, 1.427, -9.869], [-1.964, 1.427, -9.868], [-3.906, 5.504, -9.877], [-7.845, 5.507, -9.875], [-5.874, 1.32, -9.74], [-11.758, 0.058, -9.758], [-1.96, 2.77, -7.868], [-9.793, 2.77, -7.868], [-5.877, 2.764, -7.843], [-7.844, 4.16, -7.87], [-3.906, 4.16, -7.869], [-11.756, 4.169, -7.84], [0.002, -0.002, -5.876], [-7.839, -0.004, -5.895], [-3.918, -0.004, -5.895], [-1.957, 1.389, -5.893], [-9.798, 1.389, -5.893], [-5.877, 1.39, -5.875], [-9.802, 2.772, -3.921], [-5.881, 2.772, -3.921], [-1.96, 2.772, -3.921], [0.0, 4.158, -3.921], [-7.841, 4.158, -3.921], [-3.921, 4.158, -3.921], [-7.841, 0.0, -1.96], [-3.921, 0.0, -1.96], [0.0, 0.0, -1.96], [-9.802, 1.386, -1.96], [-5.881, 1.386, -1.96], [-1.96, 1.386, -1.96], [-5.881, 2.772, 0.0], [-1.96, 2.772, 0.0], [-9.802, 2.772, 0.0], [-7.841, 4.158, 0.0], [-3.921, 4.158, 0.0], [0.0, 4.158, 0.0], [-3.921, 0.0, 1.96], [0.0, 0.0, 1.96], [-7.841, 0.0, 1.96], [-5.881, 1.386, 1.96], [-1.96, 1.386, 1.96], [-9.802, 1.386, 1.96], [-1.96, 2.772, 3.921], [-9.802, 2.772, 3.921], [-5.881, 2.772, 3.921], [-3.921, 4.158, 3.921], [0.0, 4.158, 3.921], [-7.841, 4.158, 3.921], [-0.004, -0.006, 5.896], [-7.845, -0.005, 5.878], [-3.923, -0.007, 5.896], [-1.962, 1.388, 5.875], [-9.805, 1.386, 5.891], [-5.882, 1.386, 5.891], [-7.846, 4.157, 7.836], [-3.931, 4.156, 7.87], [-11.76, 4.157, 7.87], [-1.965, 2.759, 7.843], [-5.879, 2.763, 7.866], [-9.816, 2.763, 7.867], [-7.851, 0.051, 9.748], [-1.967, 1.325, 9.76], [-3.937, 5.498, 9.878], [-9.821, 1.413, 9.864], [-5.878, 1.417, 9.865], [-11.763, 5.492, 9.884], [-7.852, 4.418, 11.786], [-1.974, 2.509, 11.802], [-3.8, 4.138, 11.863], [-9.675, 2.796, 11.864], [-0.133, 4.127, 11.871], [-6.021, 2.804, 11.866], [-7.84, 0.987, 13.886], [-1.955, 0.455, 13.931], [-4.894, 3.452, 14.459], [-10.762, 3.469, 14.466], [-4.89, 0.684, 15.051], [-10.78, 0.698, 15.052], [-1.951, 3.314, 15.128], [-7.831, 3.625, 15.139], [-10.776, 3.466, 17.809], [-4.894, 3.462, 17.81], [-4.896, 0.689, 17.948], [-10.775, 0.692, 17.951], [-1.954, 0.664, 17.855], [-7.835, 0.716, 17.861], [-7.834, 3.485, 17.97], [-1.953, 3.437, 17.966], [-10.766, 3.463, 20.785], [-7.828, 0.708, 20.789], [-4.884, 3.462, 20.786], [-1.946, 0.672, 20.788], [-7.825, 3.481, 20.796], [-4.887, 0.69, 20.794], [-1.945, 3.446, 20.792], [-10.768, 0.692, 20.795]]}, "structure_relaxed_in_r2scan": {"lattice_angstrom": [[0.0, 5.545, 0.0], [-11.762, 0.0, 0.0], [3.918, -0.025, 41.614]], "species": ["Y", "Se", "Y", "Se", "Y", "Y", "Se", "Se", "Se", "Se", "Se", "Se", "Y", "Y", "Y", "Y", "Ge", "Ge", "Si", "Si", "Ge", "Ge", "Ge", "Ge", "Si", "Si", "Ge", "Si", "Si", "Si", "Si", "Ge", "Ge", "Ge", "Si", "Si", "Si", "Ge", "Ge", "Ge", "Si", "Si", "Si", "Ge", "Ge", "Ge", "Si", "Si", "Si", "Ge", "Ge", "Ge", "Si", "Si", "Si", "Ge", "Ge", "Ge", "Si", "Si", "Si", "Ge", "Ge", "Ge", "Si", "Si", "Si", "Ge", "Ge", "Ge", "Si", "Si", "Si", "Ge", "Ge", "Ge", "Ge", "Ge", "Ge", "Si", "Si", "Si", "Si", "Ge", "Si", "Ge", "Ge", "Si", "Ge", "Si", "Ge", "Si", "Ge", "Si", "Y", "Y", "Y", "Y", "Se", "Se", "Se", "Se", "Se", "Se", "Y", "Y", "Se", "Se", "Y", "Y", "Y", "Y", "Y", "Y", "Se", "Se", "Se", "Se"], "cartesian_positions_angstrom": [[-5.869, 3.463, -17.969], [-11.75, 0.742, -17.894], [-11.75, 3.513, -17.96], [-5.869, 0.689, -17.89], [-2.929, 0.716, -17.958], [-8.809, 0.716, -17.958], [-8.81, 3.488, -17.847], [-2.928, 3.488, -17.846], [-5.87, 3.324, -15.157], [-11.75, 3.653, -15.15], [-8.808, 0.708, -15.078], [-2.93, 0.709, -15.078], [-2.925, 3.477, -14.41], [-8.814, 3.474, -14.409], [-5.87, 0.461, -13.939], [0.01, 1.006, -13.853], [-7.728, 4.208, -11.887], [-4.019, 4.206, -11.888], [-1.821, 2.806, -11.87], [-9.928, 2.808, -11.871], [-5.875, 2.496, -11.854], [-11.756, 4.437, -11.81], [-9.786, 1.436, -9.865], [-1.965, 1.435, -9.864], [-3.905, 5.507, -9.857], [-7.846, 5.508, -9.857], [-5.875, 1.322, -9.737], [-11.757, 0.061, -9.759], [-1.96, 2.773, -7.86], [-9.794, 2.773, -7.86], [-5.877, 2.768, -7.836], [-7.847, 4.161, -7.859], [-3.906, 4.161, -7.859], [-11.758, 4.172, -7.839], [0.002, -0.005, -5.874], [-7.839, 0.001, -5.891], [-3.918, 0.001, -5.891], [-1.956, 1.389, -5.891], [-9.801, 1.389, -5.892], [-5.878, 1.393, -5.873], [-9.802, 2.772, -3.921], [-5.881, 2.772, -3.921], [-1.96, 2.772, -3.921], [0.0, 4.158, -3.921], [-7.841, 4.158, -3.921], [-3.921, 4.158, -3.921], [-7.841, 0.0, -1.96], [-3.921, 0.0, -1.96], [0.0, 0.0, -1.96], [-9.802, 1.386, -1.96], [-5.881, 1.386, -1.96], [-1.96, 1.386, -1.96], [-5.881, 2.772, 0.0], [-1.96, 2.772, 0.0], [-9.802, 2.772, 0.0], [-7.841, 4.158, 0.0], [-3.921, 4.158, 0.0], [0.0, 4.158, 0.0], [-3.921, 0.0, 1.96], [0.0, 0.0, 1.96], [-7.841, 0.0, 1.96], [-5.881, 1.386, 1.96], [-1.96, 1.386, 1.96], [-9.802, 1.386, 1.96], [-1.96, 2.772, 3.921], [-9.802, 2.772, 3.921], [-5.881, 2.772, 3.921], [-3.921, 4.158, 3.921], [0.0, 4.158, 3.921], [-7.841, 4.158, 3.921], [-0.003, -0.002, 5.892], [-7.843, -0.007, 5.875], [-3.922, -0.002, 5.892], [-1.962, 1.391, 5.874], [-9.803, 1.386, 5.891], [-5.884, 1.387, 5.891], [-7.844, 4.161, 7.836], [-3.93, 4.157, 7.859], [-11.759, 4.157, 7.86], [-1.964, 2.758, 7.842], [-5.877, 2.767, 7.862], [-9.812, 2.767, 7.861], [-7.846, 0.05, 9.753], [-1.964, 1.326, 9.761], [-3.931, 5.497, 9.861], [-9.817, 1.419, 9.861], [-5.874, 1.421, 9.863], [-11.761, 5.495, 9.863], [-7.848, 4.424, 11.801], [-1.967, 2.514, 11.813], [-3.795, 4.164, 11.872], [-9.67, 2.787, 11.864], [-0.132, 4.16, 11.875], [-6.02, 2.791, 11.866], [-7.836, 0.983, 13.852], [-1.954, 0.462, 13.897], [-4.898, 3.458, 14.402], [-10.768, 3.463, 14.404], [-4.89, 0.689, 15.054], [-10.775, 0.693, 15.054], [-1.953, 3.308, 15.128], [-7.834, 3.633, 15.138], [-10.773, 3.464, 17.819], [-4.892, 3.463, 17.82], [-4.89, 0.691, 17.937], [-10.771, 0.692, 17.938], [-1.951, 0.663, 17.865], [-7.831, 0.718, 17.87], [-7.832, 3.489, 17.944], [-1.95, 3.436, 17.94], [-10.773, 3.463, 20.793], [-7.833, 0.702, 20.794], [-4.89, 3.463, 20.794], [-1.95, 0.681, 20.794], [-7.831, 3.472, 20.799], [-4.891, 0.69, 20.797], [-1.95, 3.455, 20.793], [-10.772, 0.69, 20.797]]}}, {"contact_face": "(110)", "contact_strains_percent": [-3.7, -3.7], "area_angstrom2": 43.5, "formula": "Ge26Se14Si26Y12", "electron_barrier_eV": 0.62, "hole_barrier_eV": 0.42, "interface_energy_J_per_m2": 0.55, "k_mesh": [4, 4, 1], "largest_force_eV_per_angstrom": 0.047, "relaxation_settled": true, "thickest_mixed_layer_angstrom": 0.0, "contact_atoms": 26, "contact_atoms_over_3.6_angstrom_from_the_semiconductors": 20, "structure_from_the_learned_potential": {"lattice_angstrom": [[3.921, 5.545, 0.0], [-3.921, 5.545, 0.0], [-3.935, 0.004, 40.356]], "species": ["Se", "Se", "Y", "Y", "Y", "Se", "Se", "Ge", "Ge", "Si", "Si", "Ge", "Si", "Si", "Ge", "Si", "Si", "Ge", "Ge", "Si", "Si", "Ge", "Ge", "Si", "Si", "Ge", "Ge", "Si", "Si", "Ge", "Ge", "Si", "Si", "Ge", "Ge", "Si", "Si", "Ge", "Ge", "Si", "Si", "Ge", "Ge", "Si", "Si", "Ge", "Ge", "Ge", "Ge", "Si", "Si", "Ge", "Si", "Si", "Ge", "Si", "Si", "Ge", "Ge", "Se", "Se", "Y", "Y", "Y", "Se", "Se", "Y", "Y", "Se", "Se", "Y", "Y", "Se", "Se", "Y", "Y", "Se", "Se"], "cartesian_positions_angstrom": [[0.054, 4.737, -16.025], [-0.034, 10.281, -16.024], [-0.015, 1.968, -15.911], [0.032, 7.514, -15.909], [-1.951, 4.694, -13.969], [-1.952, 7.484, -13.899], [1.971, 7.343, -13.849], [-0.003, 4.314, -11.889], [0.021, 9.858, -11.892], [1.97, 2.975, -11.711], [-1.95, 2.837, -11.593], [-1.956, 6.951, -9.851], [-0.026, 5.52, -9.831], [0.034, 11.063, -9.832], [1.966, 6.848, -9.764], [-1.956, 8.325, -7.872], [1.965, 8.304, -7.848], [-0.004, 4.163, -7.847], [0.016, 9.707, -7.847], [-3.915, 5.543, -5.884], [-0.002, 5.543, -5.884], [-1.957, 6.938, -5.895], [1.964, 6.925, -5.88], [-1.96, 8.317, -3.921], [-1.96, 2.772, -3.921], [0.0, 9.703, -3.921], [0.0, 4.158, -3.921], [0.0, 0.0, -1.96], [0.0, 5.545, -1.96], [-1.96, 6.931, -1.96], [1.96, 6.931, -1.96], [-1.96, 8.317, 0.0], [-1.96, 2.772, 0.0], [0.0, 9.703, 0.0], [0.0, 4.158, 0.0], [-3.921, 5.545, 1.96], [0.0, 5.545, 1.96], [-1.96, 6.931, 1.96], [1.96, 6.931, 1.96], [1.96, 2.772, 3.921], [-1.96, 2.772, 3.921], [0.0, 9.703, 3.921], [0.0, 4.158, 3.921], [-3.928, 5.543, 5.884], [0.0, 5.542, 5.884], [-1.962, 6.925, 5.88], [1.958, 6.938, 5.895], [-0.014, 9.706, 7.846], [0.006, 4.161, 7.847], [-1.965, 8.303, 7.848], [1.955, 8.325, 7.871], [-1.969, 6.843, 9.762], [-0.041, 11.059, 9.832], [0.02, 5.513, 9.833], [1.951, 6.945, 9.846], [-1.964, 8.371, 11.595], [-1.965, 2.964, 11.71], [-0.015, 9.85, 11.888], [0.008, 4.303, 11.891], [-1.967, 7.33, 13.852], [1.952, 7.474, 13.902], [1.957, 4.683, 13.972], [0.018, 1.959, 15.911], [-0.031, 7.501, 15.913], [-0.049, 4.726, 16.025], [0.038, 10.272, 16.029], [1.953, 4.72, 18.123], [-1.964, 4.721, 18.142], [1.955, 7.498, 18.022], [-1.965, 7.493, 18.048], [-0.014, 1.951, 20.177], [0.004, 7.495, 20.177], [-0.001, 4.725, 20.181], [-0.009, 10.27, 20.18], [1.955, 4.728, 22.235], [-1.965, 4.727, 22.213], [1.956, 7.505, 22.336], [-1.966, 7.5, 22.312]]}, "structure_relaxed_in_r2scan": {"lattice_angstrom": [[3.921, 5.545, 0.0], [-3.921, 5.545, 0.0], [-3.932, -0.024, 40.338]], "species": ["Se", "Se", "Y", "Y", "Y", "Se", "Se", "Ge", "Ge", "Si", "Si", "Ge", "Si", "Si", "Ge", "Si", "Si", "Ge", "Ge", "Si", "Si", "Ge", "Ge", "Si", "Si", "Ge", "Ge", "Si", "Si", "Ge", "Ge", "Si", "Si", "Ge", "Ge", "Si", "Si", "Ge", "Ge", "Si", "Si", "Ge", "Ge", "Si", "Si", "Ge", "Ge", "Ge", "Ge", "Si", "Si", "Ge", "Si", "Si", "Ge", "Si", "Si", "Ge", "Ge", "Se", "Se", "Y", "Y", "Y", "Se", "Se", "Y", "Y", "Se", "Se", "Y", "Y", "Se", "Se", "Y", "Y", "Se", "Se"], "cartesian_positions_angstrom": [[0.033, 4.73, -16.038], [-0.019, 10.275, -16.039], [-0.012, 1.963, -15.883], [0.027, 7.508, -15.883], [-1.954, 4.69, -13.929], [-1.953, 7.481, -13.876], [1.967, 7.342, -13.821], [0.006, 4.31, -11.868], [0.006, 9.855, -11.868], [1.966, 2.962, -11.678], [-1.954, 2.861, -11.556], [-1.956, 6.946, -9.83], [-0.028, 5.52, -9.809], [0.036, 11.064, -9.81], [1.964, 6.847, -9.756], [-1.957, 8.33, -7.861], [1.963, 8.305, -7.836], [-0.008, 4.164, -7.841], [0.014, 9.708, -7.842], [-3.914, 5.54, -5.88], [-0.003, 5.54, -5.88], [-1.959, 6.941, -5.891], [1.962, 6.925, -5.875], [-1.96, 8.317, -3.921], [-1.96, 2.772, -3.921], [0.0, 9.703, -3.921], [0.0, 4.158, -3.921], [0.0, 0.0, -1.96], [0.0, 5.545, -1.96], [-1.96, 6.931, -1.96], [1.96, 6.931, -1.96], [-1.96, 8.317, 0.0], [-1.96, 2.772, 0.0], [0.0, 9.703, 0.0], [0.0, 4.158, 0.0], [-3.921, 5.545, 1.96], [0.0, 5.545, 1.96], [-1.96, 6.931, 1.96], [1.96, 6.931, 1.96], [1.96, 2.772, 3.921], [-1.96, 2.772, 3.921], [0.0, 9.703, 3.921], [0.0, 4.158, 3.921], [-3.927, 5.539, 5.881], [0.004, 5.538, 5.881], [-1.962, 6.924, 5.875], [1.959, 6.94, 5.891], [-0.013, 9.705, 7.842], [0.008, 4.161, 7.842], [-1.963, 8.303, 7.836], [1.958, 8.326, 7.862], [-1.964, 6.842, 9.755], [-0.036, 11.06, 9.811], [0.028, 5.515, 9.811], [1.956, 6.94, 9.829], [-1.963, 8.398, 11.557], [-1.963, 2.955, 11.679], [-0.003, 9.848, 11.869], [-0.003, 4.304, 11.869], [-1.964, 7.332, 13.822], [1.957, 7.471, 13.877], [1.957, 4.679, 13.93], [0.015, 1.95, 15.884], [-0.023, 7.495, 15.885], [-0.03, 4.717, 16.043], [0.022, 10.262, 16.043], [1.957, 4.731, 18.112], [-1.965, 4.737, 18.12], [1.957, 7.504, 18.042], [-1.964, 7.508, 18.047], [0.002, 1.957, 20.171], [-0.01, 7.502, 20.171], [-0.005, 4.732, 20.171], [-0.003, 10.276, 20.172], [1.956, 4.728, 22.231], [-1.965, 4.735, 22.223], [1.956, 7.501, 22.3], [-1.964, 7.505, 22.294]]}}], "notes_on_the_results": {"notes": ["at hole barriers under 0.13 eV the Fermi level is inside r²SCAN's own valence band, whose holes may hold the barrier up", "the search could add or remove atoms at the chemical potentials given, as if from a reservoir, and the interface energy includes what that gained; had the two crystals been their only source, with pure elements left over, the same cells would give 0.76 J/m², or less if those elements reacted in turn"]}, "run_times": ["structure search with the learned potential PET-MAD, 3 runs (78 to 120 atoms): 347 to 604 s each on 16 vCPUs (AMD EPYC).", "r²SCAN relaxation in our DFT code, 2 runs (78 to 118 atoms): 65 to 117 s each on 16 vCPUs (AMD EPYC).", "r²SCAN single point in our DFT code (118 atoms): 487 s on 16 vCPUs (Intel Xeon).", "r²SCAN single point in our DFT code (78 atoms): 56 s on 16 vCPUs (AMD EPYC)."]}